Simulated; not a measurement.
{"series": "infrared bands: on α-cristobalite SiO₂(101) with 4.9 single silanols per nm²: first RuCp₂ binds at O–H and loses Cp as CpH; and in this step HY replaces the grafted group's Cp with Y, releasing CpH", "what_changes": "the molecule HY", "about": "These values are gathered from the members' own records, and the series may have further members that aren't given here. A pair of members is compared in the methods that have both. The methods disagree on it if two put it in opposite orders, each by more than any stated margin, and it's otherwise too close to tell if one is within that margin. Signs are counted likewise. A percentage is null where the mean size is within the margin. Agreement between methods doesn't show that they're right.", "quantities": [{"quantity": "the harmonic wavenumber of the highest heavy-atom stretch of OH on A and M, after the step, in cm⁻¹", "methods_and_checks": ["Plane-wave PAW DFT on slabs in VASP 6.6.1, with each method's force constants at its own minimum, for the atoms around the named group alone. In the quantity's name, M stands for an added group's central atom, A for one of the face's own atoms other than C, N, O or a chalcogen, and Hal for a halogen. A mean is over r²SCAN+rVV10's modes of that motion, by our code's assignment, whatever their phase or intensity, so neither it nor a highest mode need be where a member's band peaks. The other methods' modes are matched to those. Anharmonicity, which these values lack, lowers a stretch of H by about 4%, or more if it's hydrogen-bonded. Against 27 measured bands of groups on oxides and nitrides, mostly as powders or films, r²SCAN+rVV10's wavenumbers (with anharmonicity for stretches of H, and otherwise harmonic) are a median 1.5% off, or 27 cm⁻¹, with 11 too high. 25 are within 6%, and the worst is 9% off. Of 24 differences of 20 cm⁻¹ or more between like bands, 19 have the right sign, and their median error is 60%. 2 more measured bands couldn't be matched with a calculated one. 1 hadn't finished, and couldn't turn the verdict. That missed our marks, which were a median of 2.5%, nine in ten within 6%, four signs in five, and differences to 50%."], "members": [{"member": "HCOOH", "note": "Here it's the highest heavy-atom stretch of OH on Ru and Si.", "r²SCAN+rVV10": 817.0, "rev-vdW-DF2": 783.0, "PBEsol": 794.0}, {"member": "H₂O", "note": "Here it's the highest heavy-atom stretch of OH on Ru and Si. Its own record lists a doubt.", "r²SCAN+rVV10": 843.0, "rev-vdW-DF2": 812.0, "PBEsol": 823.0}], "agreement": {"margin": 10.0, "all methods": {"on_each_member's_sign": {"agree": 2, "disagree": 0}, "on_each_pair's_order": {"agree": 1, "disagree": 0}}, "rev-vdW-DF2 against r²SCAN+rVV10": {"on_each_member's_sign": {"agree": 2, "disagree": 0}, "on_each_pair's_order": {"agree": 1, "disagree": 0}, "mean_difference": -32.5, "mean_absolute_difference_as_percent_of_the_mean_size": 3.9, "mean_absolute_difference_in_changes_between_members_as_percent_of_their_mean_size": 11.5}, "PBEsol against r²SCAN+rVV10": {"on_each_member's_sign": {"agree": 2, "disagree": 0}, "on_each_pair's_order": {"agree": 1, "disagree": 0}, "mean_difference": -21.5, "mean_absolute_difference_as_percent_of_the_mean_size": 2.6, "mean_absolute_difference_in_changes_between_members_as_percent_of_their_mean_size": 11.5}}}]}